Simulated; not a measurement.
{"formula": "Ni13Pd2", "space_group": "P-1", "property": "electric field gradients and quadrupole couplings", "method": {"name": "r²SCAN", "program": "our DFT code", "known_error": "In our tests on 74 crystals, none a known magnet or with a U, 83 quadrupole couplings lay typically 10% from the measured ones, but small ones can be far off, and in four salts with nearly degenerate d orbitals Fe's Mössbauer splittings were mostly 1.6 to 3 times too large."}, "notes": ["The gradients are for atoms at rest. Vzz is the tensor's principal value of largest size. A coupling is the size of eQVzz/h, for the isotope's tabulated quadrupole moment Q (Stone, IAEA, INDC(NDS)-0833, 2021). A site's number counts its element's sites in the structure's order.", "The gradient at Pd is what is left of large parts that cancel. In our repeats of gradients over 0.3 × 10²¹ V/m² that passed our other checks, our DFT code's and VASP's sizes differed by over a quarter at 3 of 36 sites of Pd and 12 of 55 of Pt.", "The gradients are those of the magnetic state, whose order, uneven filling of the orbitals or slight distortion can give a site a gradient or an asymmetry that the structure's symmetry forbids. Where it makes a site's atoms differ, the largest is given. An NQR line leaves out the hyperfine field of that order, which would split it.", "The remaining notes are on the crystal's structure and ground state.", "r²SCAN can give a metal moments that are too large, or that the real one lacks, and can choose the wrong order."], "caution": "Some of these results are doubtful; see the notes after them.", "values": {"sites": {"Ni1": {"Vzz_1e21_V_per_m2": -1.97, "asymmetry": 0.74, "Vzz_axis": "at 51° to its shortest bond (to Ni)", "isotope": "61Ni", "quadrupole_coupling_size_MHz": 7.72, "highest_NQR_line_MHz": 4.19}, "Ni2": {"Vzz_1e21_V_per_m2": -1.49, "asymmetry": 0.66, "Vzz_axis": "towards a neighbouring Ni", "isotope": "61Ni", "quadrupole_coupling_size_MHz": 5.82, "highest_NQR_line_MHz": 3.12}, "Ni3": {"Vzz_1e21_V_per_m2": -1.28, "asymmetry": 0.98, "isotope": "61Ni", "quadrupole_coupling_size_MHz": 5.02, "highest_NQR_line_MHz": 2.88}, "Ni4": {"Vzz_1e21_V_per_m2": -1.22, "asymmetry": 0.55, "Vzz_axis": "at 84° to its shortest bond (to Ni)", "isotope": "61Ni", "quadrupole_coupling_size_MHz": 4.77, "highest_NQR_line_MHz": 2.5}, "Ni5": {"Vzz_1e21_V_per_m2": -1.15, "asymmetry": 0.91, "Vzz_axis": "at 23° to its shortest bond (to Ni)", "isotope": "61Ni", "quadrupole_coupling_size_MHz": 4.5, "highest_NQR_line_MHz": 2.55}, "Ni6": {"Vzz_1e21_V_per_m2": 2.01, "asymmetry": 0.34, "Vzz_axis": "at 18° to its shortest bond (to Ni)", "isotope": "61Ni", "quadrupole_coupling_size_MHz": 7.88, "highest_NQR_line_MHz": 4.01}, "Ni7": {"Vzz_1e21_V_per_m2": 1.3, "asymmetry": 0.21, "Vzz_axis": "towards a neighbouring Ni", "isotope": "61Ni", "quadrupole_coupling_size_MHz": 5.11, "highest_NQR_line_MHz": 2.57}, "Pd": {"Vzz_1e21_V_per_m2": 2.4, "asymmetry": 0.24, "isotope": "105Pd", "quadrupole_coupling_size_MHz": 38.3, "highest_NQR_line_MHz": 11.4}}}, "structure": {"cell": {"a": 6.049, "b": 6.072, "c": 6.079, "alpha": 116.64, "beta": 117.03, "gamma": 91.41}, "sites": [["Ni", "1a", 0, 0, 0], ["Ni", "2i", 0.0694, 0.7129, 0.1963], ["Ni", "2i", 0.1174, 0.1511, 0.491], ["Ni", "2i", 0.2749, 0.4239, 0.3622], ["Ni", "2i", 0.3195, 0.1424, 0.9317], ["Ni", "2i", 0.4523, 0.605, 0.1903], ["Ni", "2i", 0.4894, 0.0771, 0.3471], ["Pd", "2i", 0.199, 0.6594, 0.7779]], "relaxed_in": "r²SCAN", "starting_structure": "a calculated one from the Alexandria database"}, "ground_state": {"method": "r²SCAN", "program": "our DFT code", "energy_above_hull_meV_per_atom": 108, "magnetic_order": "ferromagnetic"}, "notes_on_the_results": {"notes": ["By Löwdin's projections, Ni1's d orbitals hold 8.80 electrons, and dxy + dx²−y² − (dxz + dyz)/2 − dz² is −0.02, with z along the axis of Vzz; Ni2's d orbitals hold 8.80 electrons, and dxy + dx²−y² − (dxz + dyz)/2 − dz² is −0.04, with z along the axis of Vzz; Ni6's d orbitals hold 8.79 electrons, and dxy + dx²−y² − (dxz + dyz)/2 − dz² is +0.04, with z along the axis of Vzz. These counts move charge from anions to cations, so they compare only between sites with like neighbours, and to about 0.03 electron. A positive imbalance makes Vzz more positive, but uneven p orbitals, which aren't counted, often outweigh it.", "The gradient at Ni1, Ni2, Ni3, Ni4, Ni5, Ni6 and Ni7 is less sure than the known error says. In our repeats of gradients over 0.3 × 10²¹ V/m² that passed our other checks, our DFT code's and VASP's sizes differed by over a quarter at 17 of 48 sites of Ni and 12 of 44 of Ir, against 4% of all others.", "At Pd, a coarser mesh of k-points may change the gradient by up to a quarter, or by 0.04 × 10²¹ V/m² where it is small.", "Where the asymmetry is near 1, Vzz's sign and axis say little."]}, "run_times": {"this_property": ["Our DFT code, r²SCAN single point with electric field gradients, 2 runs (15 atoms, spin-polarised): 4.5 min (8×8×8 k-mesh) and 9.6 min (1,210 k-points) on 16 vCPUs (AMD EPYC).", "Our DFT code, r²SCAN single point (15 atoms, 8×8×8 k-mesh, spin-polarised): 5.5 min on 16 vCPUs (AMD EPYC).", "Together these used 5.2 vCPU-hours."]}}